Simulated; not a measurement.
{"formula": "Mg30CoSnO32", "space_group": "P4/mmm", "property": "refractive index and optical absorption", "method": {"name": "r²SCAN+U by independent particles, moved to HSE06's gap, without excitons, local fields, phonons or spin–orbit coupling", "program": "dft", "known_error": "We have no test on magnets, and in our tests on 54 other crystals with direct gaps over 1.2 eV, it missed the refractive index measured below the gap by 3% on average."}, "notes": ["In a magnet one shift for all transitions is crude, and those within an ion's own shell, which colour many such crystals, are missing. Its magnetic order, with its orbitals, has less symmetry than the given structure, and so adds to any difference between polarisations. Domains, or warmth, would average that part out.", "The onsets share the error of HSE06's gap. In our tests on 44 magnetic insulators of 3d metals, HSE06 missed the measured gap, mostly an edge of absorption, by 0.7 eV on average, and was usually too wide.", "The remaining notes are on the crystal's structure and ground state.", "In our tests on oxides, the gap in r²SCAN with a U missed measured ones by 0.5 eV on average, and was about as often too wide as too narrow.", "r²SCAN+U can choose the wrong magnetic order, or give one to a crystal that really has none."], "caution": "Some of these results are doubtful; see the notes after them.", "structure": {"cell": {"a": 8.502, "c": 8.491}, "sites": [["Mg", "1a", 0, 0, 0], ["Mg", "1b", 0, 0, 0.5], ["Mg", "2e", 0, 0.5, 0.5], ["Mg", "2f", 0, 0.5, 0], ["Mg", "4j", 0.25, 0.25, 0], ["Mg", "4k", 0.2456, 0.2456, 0.5], ["Mg", "8s", 0.2495, 0, 0.2493], ["Mg", "8t", 0.2451, 0.5, 0.2454], ["Co", "1c", 0.5, 0.5, 0], ["Sn", "1d", 0.5, 0.5, 0.5], ["O", "2g", 0, 0, 0.2492], ["O", "2h", 0.5, 0.5, 0.2314], ["O", "4i", 0, 0.5, 0.2472], ["O", "4l", 0.2487, 0, 0], ["O", "4m", 0.2466, 0, 0.5], ["O", "4n", 0.2426, 0.5, 0], ["O", "4o", 0.2297, 0.5, 0.5], ["O", "8r", 0.2505, 0.2505, 0.2502]], "relaxed_in": "r²SCAN+U (U = 2.3 eV on Co)", "starting_structure": "a calculated one from the Materials Project"}, "values": {"refractive_index_at_long_wavelengths": 1.78, "electronic_permittivity": 3.18, "refractive_index_at_589_nm": 1.83, "refractive_index_at_589_nm_by_polarisation": {"across c": 1.8, "along c": 1.88}, "birefringence_at_long_wavelengths": 0.05, "birefringence_at_589_nm": 0.082, "abbe_number": null, "onset_of_direct_absorption_at_1_per_μm_eV": 3.17, "onset_above_band_gap_eV": 0.93, "onset_of_direct_absorption_at_10_per_μm_eV": 3.33, "direct_absorption_at_589_nm_per_μm": 0, "efficiency_of_an_ideal_solar_cell_0.5_μm_thick_by_direct_absorption_percent": 2.2}, "ground_state": {"method": "r²SCAN+U", "program": "dft", "energy_above_hull_meV_per_atom": 71, "magnetic_order": "antiferromagnetic"}, "notes_on_the_results": {"notes": ["Every transition is moved up by 1.02 eV, which makes the least direct gap 2.26 eV, as in HSE06. That is also its band gap, to within 0.02 eV. The calculated cell, of 128 atoms, is nearly 64 copies of a smaller one, whose bands it folds together, so the least direct gap here may be an indirect gap of that smaller cell.", "The transition across r²SCAN+U's least direct gap is forbidden or nearly so: its Kane energy 2|p|²/m is under 0.01 eV. The first transition at that point whose mean Kane energy is 1 eV or more lies 2.14 eV higher.", "Direct absorption that is under 1 per μm, but can still matter in a thick piece, begins at the least direct gap of 2.26 eV.", "Some polarisation reaches 1 per μm at 3.15 eV, and at 3.34 eV all of them do, a spread of 0.19 eV. By axis, it is first reached at 3.34 eV across c and 3.15 eV along c.", "Up to 9 eV, the mean ε₂, smoothed by 0.1 eV, has 5 peaks, of which the lowest in energy and the most prominent are 1.1 at 3.4 eV, 1.2 at 4.7 eV, 1.5 at 7.6 eV and 2.3 at 8.8 eV.", "The mean index rises by 0.0376 from 656 to 486 nm, for an Abbe number of 22.0, which doesn't count, since the crystal absorbs at or near those wavelengths.", "Sunlight (AM1.5G) offers 9.8 mA/cm² above the band gap of 2.25 eV, of which a film 500 nm thick on a mirror, with no reflection at its front, absorbs 1.3. With only the radiative loss of a perfect absorber with that gap, a film's efficiency would be 2.2%.", "The order of its spins splits polarisations that the given structure makes alike, so the spread of the onsets is unsure, and the birefringence may owe something to that order.", "The remaining notes are on the crystal's structure and ground state.", "The lowest calculated mixture of competing phases rests on the fitted energy of Co, with which that metal's compounds are usually off by 0.1 eV for each of its atoms, and seldom by over 0.3. Alloys and other metal-rich compounds of Co are left out in r²SCAN+U, and one of them might lower the mixture."]}, "run_times": {"this_property": ["HSE06 single point with band energies (128 atoms, 4 k-points, bands at 3 k-points, spin-polarised): 2.9 min on 32 vCPUs (Intel Xeon).", "r²SCAN+U single point with independent-particle optics (128 atoms, 3×3×3 k-mesh, 834 bands, k·p interpolation between the k-points, spin-polarised): 9.8 min on 16 vCPUs (Intel Xeon).", "r²SCAN+U single point with independent-particle optics (128 atoms, 3×3×3 k-mesh, 1 k-point for the optics, 161 empty bands, spin-polarised): 5.2 min on 16 vCPUs (Intel Xeon).", "Together these used 5.6 vCPU-hours."]}}